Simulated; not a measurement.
{"subject": "Diffusion of F in place of N, with one N vacancy, along the (10-11) twin boundary of TaN (WC type)", "series": ["Vacancies, alone or with a guest, diffusing along the (10-11) twin boundary of TaN (WC type), in which the moving element changes", "Diffusion of F in place of N, with one N vacancy, along grain boundaries of TaN (WC type), in which the boundary changes"], "method": "Plane-wave PAW r²SCAN, at a cutoff of 570 eV, with no spin–orbit coupling, zero-point energy, tunnelling or entropy. The periodic cell has 256 sites and one defect, 9.7 Å from its images. Its size is fixed, as are the atoms at its second boundary, 15.5 Å away. The perfect crystal's cell has 128 sites, and meshes that are about as dense. The perfect crystal's lowest form was also relaxed in r²SCAN in a cell of 432 sites. That changes its lowest energy by -0.13 eV in r²SCAN, and the segregation energies count from there. PBEsol and RPBE take r²SCAN's change. The perfect crystal's barriers are still the smaller cell's. A learned potential proposed the defect's forms and the hops between them, some of several atoms at once, within about 4.5 Å of the boundary. An optimiser of ours then relaxed on r²SCAN's forces the forms that might be lowest, and the forms and saddles of the lowest routes, aiming at 0.03 eV/Å, on 4 k-points and with a Gaussian smearing of 0.25 eV. Those runs had no spin. For some lesser hop it found only a path that stays under the route's top, and no saddle. Hops in which atoms pass from site to site in a ring round the cell were left out. Each relaxed hop was traced from end to end, in steps that move no atom by more than about 1 Å, so a short one may have no points but its ends and its top. No frequencies were calculated. Each energy is a single point on 21 k-points, with a search for lower electronic states, extrapolated from a smearing of 0.15 eV. There the program solves a few k-points and interpolates to the rest, and the search's trials take a coarser mesh. The other methods are such single points on r²SCAN's deciding structures, on 21 k-points, scaled to their own volume of TaN: PBEsol (510 eV, lengths × 0.9954) and RPBE (510 eV, lengths × 1.0098). Lengths, charges and moments are r²SCAN's. A route is a chain of hops that carries F on without end, at least partly along the named direction, and its migration barrier is its highest point over that defect's lowest form. A guest and its vacancy or extra atom travel together, within about half the cell's width, so routes on which they part are left out. Of the host's atoms only N was sent from site to site, so forms and routes with antisites weren't sought, though any that turned up count. They could raise or lower the barrier. Each migration barrier counts from the lowest state in its own cell, so where the boundary binds the mover it can have a higher one than the crystal and still carry more.", "known_errors": "In random cases without a gap, a second search, twice as hard and on another potential, changed the easiest direction's value by 0.03 eV on average (2% of the mean value), and by over 0.1 eV in 4 of 32, and the other direction's by 0.02 eV on average (1% of the mean value), and by over 0.1 eV in 3 of 32. In tests, mostly of metals' grain boundaries, a new search in a cell of about twice the area changed the easiest direction's value by 0.15 eV on average (8% of the mean value), and by over 0.1 eV in 7 of 12, and the other direction's by 0.13 eV on average (6% of the mean value), and by over 0.1 eV in 3 of 11. One ordered boundary or interface at 0 K isn't a real one, which is more disordered and has many routes. ", "lab_check": "Too few measurements could be compared to pass or fail our migration barriers in conducting compounds. The mean error of r²SCAN was 1.56 eV for 3 loosely measured activation energies of guests in films of TiN (205% of their size, with all of ours too high). Such measurements disagree widely, and a film may have open gaps between its grains.", "clean_boundary": {"method": "r²SCAN", "crystal": "WC type", "disorientation_deg": 82.79, "energy_J_m2": 1.628, "excess_volume_A": 0.28, "work_of_separation_J_m2": 4.86, "roomiest_hole_radius_A": 2.07, "roomiest_hole_radius_in_the_bulk_A": 1.84, "repeat_in_coincidence_cells": 1, "found_by": "A search of 859 trials on interatomic potentials, ranked by the learned PET-MAD, varied the grains' slide, the boundary's number of atoms and its repeat, at the crystal's composition. r²SCAN relaxed the lowest candidates, and this is the lowest of those that ended soundly, or the simplest that ties with it."}, "in_the_perfect_crystal": [{"defect": "F in place of N, with one N vacancy", "searched": {"PET-MAD": {"starts": 41, "forms": 13, "paths": 153}, "r²SCAN": {"forms": 9, "paths": 5}}, "forms": [{"form": "A", "F": {"neighbours_A": {"Ta": [2.22, 2.25, 2.26, 2.3, 2.35, 2.5]}, "next_atom_beyond_those_A": 2.81, "Voronoi_volume_A3": 11.6, "from_the_nearest_N_site_A": 0.12, "Bader_charge_e": -0.84}, "emptiest_N_site_before_it_was_emptied": {"neighbours_A": {"Ta": [2.23, 2.23, 2.23, 2.23, 2.23, 2.23]}, "next_atom_beyond_those_A": 2.88, "Voronoi_volume_A3": 10.8}, "nearest_atom_to_that_site_now_A": 2.07, "F_to_that_A": 4.19, "over_the_lowest_form_eV": {"r²SCAN": 0.0}}, {"form": "B", "F": {"neighbours_A": {"Ta": [2.29, 2.3, 2.3, 2.31, 2.31, 2.32], "N": [2.88, 2.9, 2.9, 2.9, 2.91, 2.91, 2.92, 2.92]}, "next_atom_beyond_those_A": 3.67, "Voronoi_volume_A3": 11.5, "from_the_nearest_N_site_A": 0.01, "Bader_charge_e": -0.83, "moment_muB": 0.0}, "emptiest_N_site_before_it_was_emptied": {"neighbours_A": {"Ta": [2.23, 2.23, 2.23, 2.23, 2.23, 2.23]}, "next_atom_beyond_those_A": 2.88, "Voronoi_volume_A3": 10.8}, "nearest_atom_to_that_site_now_A": 2.23, "F_to_that_A": 5.85, "over_the_lowest_form_eV": {"r²SCAN": 0.28}}, {"form": "C", "F": {"neighbours_A": {"Ta": [1.91, 1.92, 2.04], "N": [2.21, 2.21]}, "next_atom_beyond_those_A": 2.48, "Voronoi_volume_A3": 10.5, "from_the_nearest_N_site_A": 1.78, "Bader_charge_e": -0.8}, "emptiest_N_site_before_it_was_emptied": {"neighbours_A": {"Ta": [2.23, 2.23, 2.23, 2.23, 2.23, 2.23]}, "next_atom_beyond_those_A": 2.88, "Voronoi_volume_A3": 10.8}, "nearest_atom_to_that_site_now_A": 2.19, "F_to_that_A": 2.63, "over_the_lowest_form_eV": {"r²SCAN": 2.01}}], "main_hops": [{"hop": 1, "between_forms": ["C", "A"], "atoms_that_move_A": [["F", 2.68]], "F_at_the_top": {"neighbours_A": {"Ta": [1.98, 1.98]}, "next_atom_beyond_those_A": 2.24, "Voronoi_volume_A3": 11.0, "Bader_charge_e": -0.84}, "top_over_its_two_ends_eV": {"r²SCAN": [0.28, 2.29]}, "top_over_the_lowest_form_eV": {"r²SCAN": 2.29}}, {"hop": 2, "between_forms": ["A", "A"], "atoms_that_move_A": [["N", 2.97]], "N_at_the_top": {"neighbours_A": {"Ta": [1.97, 2.07, 2.14, 2.28, 2.31, 2.59], "N": [2.27]}, "next_atom_beyond_those_A": 3.02, "Voronoi_volume_A3": 10.8, "Bader_charge_e": -1.72}, "top_over_its_two_ends_eV": {"r²SCAN": [3.86, 3.86]}, "top_over_the_lowest_form_eV": {"r²SCAN": 3.86}}, {"hop": 3, "between_forms": ["B", "A"], "atoms_that_move_A": [["N", 2.94]], "N_at_the_top": {"neighbours_A": {"Ta": [2.02, 2.08, 2.18, 2.19, 2.25, 2.58], "N": [2.25]}, "next_atom_beyond_those_A": 3.08, "Voronoi_volume_A3": 10.8, "Bader_charge_e": -1.71}, "top_over_its_two_ends_eV": {"r²SCAN": [3.63, 3.91]}, "top_over_the_lowest_form_eV": {"r²SCAN": 3.91}}], "lowest_route_in_any_direction": {"hops_in_a_repeat": 7, "repeat_A": 2.94, "highest_hop": 3, "migration_barrier_eV": {"r²SCAN": 3.91, "PBEsol": 3.53, "RPBE": 3.42}}}], "at_the_boundary": [{"defect": "F in place of N, with one N vacancy", "searched": {"PET-MAD": {"starts": 88, "forms": 168, "paths": 920}, "r²SCAN": {"forms": 24, "paths": 17, "further_tops_looked_at": 16}}, "forms": [{"form": "A", "F": {"height_A": 0.19, "neighbours_A": {"Ta": [2.13, 2.13, 2.18, 2.18]}, "next_atom_beyond_those_A": 2.55, "Voronoi_volume_A3": 12.0, "from_the_nearest_N_site_A": 1.96, "Bader_charge_e": -0.84}, "emptiest_N_site_before_it_was_emptied": {"height_A": 0.88, "neighbours_A": {"Ta": [2.06, 2.08, 2.13, 2.13, 2.31]}, "next_atom_beyond_those_A": 2.71, "Voronoi_volume_A3": 11.1}, "nearest_atom_to_that_site_now_A": 1.96, "F_to_that_A": 1.96, "over_the_lowest_form_eV": {"r²SCAN": 0.0}}, {"form": "B", "F": {"height_A": 0.23, "neighbours_A": {"Ta": [2.11, 2.13, 2.19, 2.36], "N": [2.36, 2.49, 2.53, 2.61, 2.65]}, "next_atom_beyond_those_A": 3.05, "Voronoi_volume_A3": 11.3, "from_the_nearest_N_site_A": 1.99, "Bader_charge_e": -0.82}, "emptiest_N_site_before_it_was_emptied": {"height_A": 0.88, "neighbours_A": {"Ta": [2.06, 2.08, 2.13, 2.13, 2.31]}, "next_atom_beyond_those_A": 2.71, "Voronoi_volume_A3": 11.1}, "nearest_atom_to_that_site_now_A": 1.58, "F_to_that_A": 3.73, "over_the_lowest_form_eV": {"r²SCAN": 0.09}}, {"form": "C", "F": {"height_A": 1.57, "neighbours_A": {"Ta": [2.18, 2.25, 2.27, 2.36, 2.43]}, "next_atom_beyond_those_A": 2.71, "Voronoi_volume_A3": 12.7, "from_the_nearest_N_site_A": 0.14, "Bader_charge_e": -0.85}, "emptiest_N_site_before_it_was_emptied": {"height_A": 1.44, "neighbours_A": {"Ta": [2.16, 2.2, 2.2, 2.27, 2.27, 2.48]}, "next_atom_beyond_those_A": 2.85, "Voronoi_volume_A3": 11.6}, "nearest_atom_to_that_site_now_A": 2.08, "F_to_that_A": 2.98, "over_the_lowest_form_eV": {"r²SCAN": 0.71}}, {"form": "D", "F": {"height_A": 0.87, "neighbours_A": {"Ta": [2.16, 2.18, 2.21, 2.22, 2.38]}, "next_atom_beyond_those_A": 2.73, "Voronoi_volume_A3": 12.1, "from_the_nearest_N_site_A": 0.02, "Bader_charge_e": -0.83}, "emptiest_N_site_before_it_was_emptied": {"height_A": 1.44, "neighbours_A": {"Ta": [2.16, 2.2, 2.2, 2.27, 2.27, 2.48]}, "next_atom_beyond_those_A": 2.85, "Voronoi_volume_A3": 11.6}, "nearest_atom_to_that_site_now_A": 2.12, "F_to_that_A": 2.97, "over_the_lowest_form_eV": {"r²SCAN": 0.85}}, {"form": "E", "F": {"height_A": 0.1, "neighbours_A": {"Ta": [2.06, 2.11, 2.12, 2.21], "N": [2.3, 2.48, 2.54, 2.59, 2.62]}, "next_atom_beyond_those_A": 3.08, "Voronoi_volume_A3": 10.5, "from_the_nearest_N_site_A": 2.11, "Bader_charge_e": -0.82}, "emptiest_N_site_before_it_was_emptied": {"height_A": 1.44, "neighbours_A": {"Ta": [2.16, 2.2, 2.2, 2.27, 2.27, 2.48]}, "next_atom_beyond_those_A": 2.85, "Voronoi_volume_A3": 11.6}, "nearest_atom_to_that_site_now_A": 2.15, "F_to_that_A": 2.99, "over_the_lowest_form_eV": {"r²SCAN": 0.89}}, {"form": "F", "F": {"height_A": 0.11, "neighbours_A": {"Ta": [2.07, 2.09, 2.17, 2.23], "N": [2.29, 2.5, 2.55, 2.61, 2.63]}, "next_atom_beyond_those_A": 2.96, "Voronoi_volume_A3": 10.8, "from_the_nearest_N_site_A": 2.05, "Bader_charge_e": -0.82}, "emptiest_N_site_before_it_was_emptied": {"height_A": 0.88, "neighbours_A": {"Ta": [2.06, 2.08, 2.13, 2.13, 2.31]}, "next_atom_beyond_those_A": 2.71, "Voronoi_volume_A3": 11.1}, "nearest_atom_to_that_site_now_A": 1.97, "F_to_that_A": 2.05, "host_atoms_well_off_their_sites": 1, "over_the_lowest_form_eV": {"r²SCAN": 1.37}}, {"form": "G", "F": {"height_A": 0.82, "neighbours_A": {"Ta": [2.16, 2.22, 2.22, 2.24, 2.44]}, "next_atom_beyond_those_A": 2.75, "Voronoi_volume_A3": 12.2, "from_the_nearest_N_site_A": 0.1, "Bader_charge_e": -0.83}, "emptiest_N_site_before_it_was_emptied": {"height_A": 0.88, "neighbours_A": {"Ta": [2.06, 2.08, 2.13, 2.13, 2.31]}, "next_atom_beyond_those_A": 2.71, "Voronoi_volume_A3": 11.1}, "nearest_atom_to_that_site_now_A": 1.83, "F_to_that_A": 4.03, "host_atoms_well_off_their_sites": 1, "over_the_lowest_form_eV": {"r²SCAN": 1.49}}, {"form": "H", "F": {"height_A": 1.71, "neighbours_A": {"Ta": [2.03, 2.26, 2.26, 2.29, 2.52], "N": [2.29, 2.68]}, "next_atom_beyond_those_A": 2.71, "Voronoi_volume_A3": 11.3, "from_the_nearest_N_site_A": 0.37, "Bader_charge_e": -0.82}, "emptiest_N_site_before_it_was_emptied": {"height_A": 0.88, "neighbours_A": {"Ta": [2.06, 2.08, 2.13, 2.13, 2.31]}, "next_atom_beyond_those_A": 2.71, "Voronoi_volume_A3": 11.1}, "nearest_atom_to_that_site_now_A": 1.98, "F_to_that_A": 3.31, "host_atoms_well_off_their_sites": 1, "over_the_lowest_form_eV": {"r²SCAN": 1.87}}], "main_hops": [{"hop": 1, "between_forms": ["E", "D"], "atoms_that_move_A": [["F", 2.12]], "F_at_the_top": {"height_A": 0.58, "neighbours_A": {"Ta": [2.02, 2.06]}, "next_atom_beyond_those_A": 2.3, "Voronoi_volume_A3": 12.0, "Bader_charge_e": -0.85, "moment_muB": 0.04}, "top_over_its_two_ends_eV": {"r²SCAN": [1.33, 1.37]}, "top_over_the_lowest_form_eV": {"r²SCAN": 2.22}}, {"hop": 2, "between_forms": ["one that isn't listed", "F"], "atoms_that_move_A": [["N", 1.8]], "N_at_the_top": {"height_A": 0.66, "neighbours_A": {"Ta": [1.99, 2.12, 2.12]}, "next_atom_beyond_those_A": 2.34, "Voronoi_volume_A3": 12.1, "Bader_charge_e": -1.65}, "top_over_the_lowest_form_eV": {"r²SCAN": 2.58}}, {"hop": 3, "between_forms": ["G", "F"], "atoms_that_move_A": [["F", 2.09]], "F_at_the_top": {"height_A": 0.58, "neighbours_A": {"Ta": [2.02, 2.05, 2.24], "N": [2.32, 2.5]}, "next_atom_beyond_those_A": 2.59, "Voronoi_volume_A3": 11.9, "Bader_charge_e": -0.84, "moment_muB": 0.04}, "top_over_its_two_ends_eV": {"r²SCAN": [1.2, 1.32]}, "top_over_the_lowest_form_eV": {"r²SCAN": 2.69}}, {"hop": 4, "between_forms": ["one that isn't listed", "one that isn't listed"], "atoms_that_move_A": [["N", 2.14]], "N_at_the_top": {"height_A": 0.46, "neighbours_A": {"Ta": [2.0, 2.03]}, "next_atom_beyond_those_A": 2.3, "Voronoi_volume_A3": 11.3, "Bader_charge_e": -1.59}, "top_over_the_lowest_form_eV": {"r²SCAN": 3.76}}, {"hop": 5, "between_forms": ["H", "C"], "atoms_that_move_A": [["N", 2.15]], "N_at_the_top": {"height_A": 0.16, "neighbours_A": {"Ta": [1.92, 1.97, 1.98]}, "next_atom_beyond_those_A": 2.41, "Voronoi_volume_A3": 12.8, "Bader_charge_e": -1.6}, "top_over_its_two_ends_eV": {"r²SCAN": [1.9, 3.05]}, "top_over_the_lowest_form_eV": {"r²SCAN": 3.77}}], "lowest_route_along_[1-210]": {"hops_in_a_repeat": 15, "repeat_A": {"[1-210]": 2.94, "[10-1-2]": 0.0}, "highest_hop": 3, "migration_barrier_eV": {"r²SCAN": 2.69, "PBEsol": 2.49, "RPBE": 2.37}}, "lowest_route_along_[10-1-2]": {"hops_in_a_repeat": 10, "repeat_A": {"[1-210]": 1.47, "[10-1-2]": 3.85}, "highest_hop": 5, "migration_barrier_eV": {"r²SCAN": 3.77, "PBEsol": 3.96, "RPBE": 3.39}}}], "result": {"in the perfect crystal": {"migration_barrier_eV": {"r²SCAN": 3.91, "PBEsol": 3.53, "RPBE": 3.42}}, "along [1-210]": {"migration_barrier_eV": {"r²SCAN": 2.69, "PBEsol": 2.49, "RPBE": 2.37}}, "along [10-1-2]": {"migration_barrier_eV": {"r²SCAN": 3.77, "PBEsol": 3.96, "RPBE": 3.39}}, "segregation_energy_eV_negative_if_bound": {"r²SCAN": -3.14, "PBEsol": -3.12, "RPBE": -2.86}, "easiest_top_over_the_lowest_state_in_the_perfect_crystal_eV": {"r²SCAN": -0.45, "PBEsol": -0.63, "RPBE": -0.49}, "with_the_segregation_energy_counted": {"about": "That difference plus the segregation energy is the change in the activation energy of the flux that this defect carries, while it's dilute and in equilibrium with the perfect crystal. A strongly bound one soon fills its sites, and then gains less. Another defect may carry more.", "easiest_direction_less_the_perfect_crystal_eV": {"r²SCAN": -4.36, "PBEsol": -4.16, "RPBE": -3.91}, "agreement": "The methods agree on the sign. In r²SCAN, PBEsol and RPBE that flux has a lower activation energy along the boundary. They span 0.45 eV, or 10% of the largest."}, "log10_rates": {"about": "The common logarithm of (kT/h) exp(−E/kT), per second, with that migration barrier as E. The prefactor is assumed, and entropies and correlation are left out, so it may be off by a few powers of ten. It's for a defect that is already there.", "at_100_C": {"easiest direction": {"r²SCAN": -23.4, "PBEsol": -20.7, "RPBE": -19.1, "spread": 4.3}, "perfect crystal": {"r²SCAN": -39.9, "PBEsol": -34.8, "RPBE": -33.3, "spread": 6.6}}, "at_400_C": {"easiest direction": {"r²SCAN": -7.0, "PBEsol": -5.5, "RPBE": -4.6, "spread": 2.4}, "perfect crystal": {"r²SCAN": -16.1, "PBEsol": -13.3, "RPBE": -12.5, "spread": 3.6}}}}, "structures": {"of": "F in place of N, with one N vacancy, at the boundary, relaxed in r²SCAN", "cell_A": [[5.873, 7.6913, 0.0], [-5.873, 7.6913, 0.0], [0.0, 0.0, 31.0727]], "boundary_at_z_A": 15.54, "symbols": "Ta Ta Ta Ta Ta Ta Ta Ta Ta Ta Ta Ta Ta Ta Ta Ta N N N N N N N N N N N N N N N N Ta Ta Ta Ta Ta Ta Ta Ta Ta Ta Ta Ta Ta Ta Ta Ta Ta Ta Ta Ta Ta Ta Ta Ta Ta Ta Ta Ta Ta Ta Ta Ta Ta Ta Ta Ta Ta Ta Ta Ta Ta Ta Ta Ta Ta Ta Ta Ta Ta Ta Ta Ta Ta Ta Ta Ta Ta Ta Ta Ta Ta Ta Ta Ta Ta Ta Ta Ta Ta Ta Ta Ta Ta Ta Ta Ta Ta Ta Ta Ta Ta Ta Ta Ta Ta Ta Ta Ta Ta Ta Ta Ta Ta Ta Ta Ta Ta Ta Ta Ta Ta Ta Ta Ta Ta Ta Ta Ta Ta Ta Ta Ta N N N N N N N N N N N N N N N N N N N N N N N N N N N N N N N N N N N N N N N N N N N N N N N N N N N N N N N N N N N N N N N N N N N N N N N N N N N N N N N N N N N N N N N N N N N N N N N N N N N N N N N N N N N N N N F", "lowest_form_A": [[2.2, 0.92, 1.12], [-0.73, 2.7, 30.06], [0.73, 4.76, 1.12], [-2.2, 6.55, 30.06], [-0.73, 8.61, 1.12], [-3.67, 10.39, 30.06], [3.67, 4.76, 1.12], [0.73, 6.55, 30.06], [2.2, 8.61, 1.12], [-0.73, 10.39, 30.06], [0.73, 12.45, 1.12], [-2.2, 14.24, 30.06], [5.14, 8.61, 1.12], [2.2, 10.39, 30.06], [3.67, 12.45, 1.12], [0.73, 14.24, 30.06], [-0.73, 3.06, 1.44], [2.2, 0.39, 30.19], [-2.2, 6.9, 1.44], [0.73, 4.24, 30.19], [-3.67, 10.75, 1.44], [-0.73, 8.08, 30.19], [0.73, 6.9, 1.44], [3.67, 4.24, 30.19], [-0.73, 10.75, 1.44], [2.2, 8.08, 30.19], [-2.2, 14.59, 1.44], [0.73, 11.93, 30.19], [2.2, 10.75, 1.44], [5.14, 8.08, 30.19], [0.73, 14.59, 1.44], [3.67, 11.93, 30.19], [0.73, 2.59, 3.02], [0.73, 0.42, 4.94], [-0.73, 2.1, 6.85], [0.73, 3.78, 8.76], [0.73, 1.61, 10.67], [-0.72, 3.28, 12.6], [2.26, 1.05, 14.48], [-0.78, 3.02, 16.67], [0.74, 1.29, 18.54], [0.73, 3.44, 20.47], [2.2, 1.75, 22.38], [0.73, 0.06, 24.29], [0.73, 2.22, 26.2], [2.2, 0.52, 28.11], [-0.73, 6.43, 3.02], [-0.73, 4.27, 4.94], [-2.2, 5.95, 6.85], [-0.73, 7.62, 8.76], [-0.73, 5.45, 10.68], [-2.19, 7.13, 12.56], [0.73, 5.07, 14.64], [-2.18, 6.78, 16.66], [-0.74, 5.13, 18.57], [-0.74, 7.29, 20.48], [0.73, 5.59, 22.38], [-0.73, 3.9, 24.29], [-0.73, 6.06, 26.2], [0.73, 4.36, 28.11], [-2.2, 10.28, 3.02], [-2.2, 8.11, 4.94], [-3.67, 9.79, 6.85], [-2.2, 11.47, 8.76], [-2.2, 9.3, 10.67], [-3.68, 10.98, 12.6], [-0.73, 8.81, 14.51], [-3.62, 10.71, 16.67], [-2.2, 8.98, 18.54], [-2.2, 11.13, 20.47], [-0.73, 9.44, 22.38], [-2.2, 7.75, 24.29], [-2.2, 9.91, 26.2], [-0.73, 8.21, 28.11], [2.2, 6.43, 3.02], [2.2, 4.27, 4.94], [0.73, 5.95, 6.85], [2.2, 7.62, 8.76], [2.2, 5.45, 10.68], [0.73, 7.14, 12.58], [3.63, 4.96, 14.56], [0.74, 6.82, 16.7], [2.2, 5.13, 18.57], [2.2, 7.29, 20.48], [3.67, 5.59, 22.38], [2.2, 3.9, 24.29], [2.2, 6.06, 26.2], [3.67, 4.36, 28.11], [0.73, 10.28, 3.02], [0.73, 8.11, 4.94], [-0.73, 9.79, 6.85], [0.73, 11.47, 8.76], [0.73, 9.31, 10.67], [-0.75, 11.0, 12.58], [2.2, 8.81, 14.51], [-0.73, 10.65, 16.64], [0.73, 8.98, 18.56], [0.73, 11.13, 20.48], [2.2, 9.44, 22.38], [0.73, 7.75, 24.29], [0.73, 9.91, 26.2], [2.2, 8.21, 28.11], [-0.73, 14.12, 3.02], [-0.73, 11.96, 4.94], [-2.2, 13.64, 6.85], [-0.74, 15.32, 8.76], [-0.74, 13.14, 10.66], [-2.22, 14.82, 12.56], [0.73, 12.67, 14.52], [-2.22, 14.48, 16.66], [-0.73, 12.81, 18.55], [-0.73, 14.98, 20.47], [0.73, 13.29, 22.38], [-0.73, 11.6, 24.29], [-0.73, 13.76, 26.2], [0.73, 12.06, 28.11], [3.67, 10.28, 3.02], [3.67, 8.11, 4.94], [2.2, 9.79, 6.85], [3.67, 11.47, 8.76], [3.67, 9.3, 10.67], [2.22, 11.0, 12.58], [5.08, 8.74, 14.48], [2.2, 10.65, 16.64], [3.67, 8.98, 18.54], [3.67, 11.13, 20.48], [5.14, 9.44, 22.38], [3.67, 7.75, 24.29], [3.67, 9.91, 26.2], [5.14, 8.21, 28.11], [2.2, 14.12, 3.02], [2.2, 11.96, 4.94], [0.73, 13.64, 6.85], [2.2, 15.32, 8.76], [2.2, 13.14, 10.66], [0.73, 14.82, 12.55], [3.71, 12.64, 14.56], [0.73, 14.49, 16.65], [2.2, 12.82, 18.55], [2.2, 14.98, 20.47], [3.67, 13.29, 22.38], [2.2, 11.6, 24.29], [2.2, 13.76, 26.2], [3.67, 12.06, 28.11], [2.2, 0.94, 3.37], [0.73, 2.63, 5.26], [0.73, 0.46, 7.17], [-0.74, 2.14, 9.08], [2.2, -0.03, 10.98], [0.73, 1.64, 12.89], [-0.74, 2.93, 18.87], [0.73, 1.24, 20.78], [0.73, 3.39, 22.7], [2.2, 1.7, 24.61], [-0.73, 3.85, 26.52], [0.73, 2.16, 28.45], [0.73, 4.79, 3.37], [-0.73, 6.47, 5.26], [-0.73, 4.3, 7.17], [-2.2, 5.98, 9.08], [0.73, 3.81, 11.0], [-0.73, 5.49, 12.92], [-2.17, 7.24, 14.64], [0.74, 4.67, 16.91], [-2.2, 6.77, 18.9], [-0.73, 5.08, 20.8], [-0.73, 7.24, 22.7], [0.73, 5.54, 24.61], [-2.2, 7.7, 26.52], [-0.73, 6.01, 28.45], [-0.73, 8.64, 3.37], [-2.2, 10.32, 5.26], [-2.2, 8.15, 7.17], [-3.67, 9.83, 9.08], [-0.73, 7.66, 10.99], [-2.21, 9.33, 12.92], [-3.66, 8.5, 16.94], [-0.74, 8.51, 16.98], [-3.66, 10.62, 18.87], [-2.2, 8.93, 20.79], [-2.2, 11.08, 22.7], [-0.73, 9.39, 24.61], [-3.67, 11.54, 26.52], [-2.2, 9.86, 28.45], [3.67, 4.79, 3.37], [2.2, 6.47, 5.26], [2.2, 4.3, 7.17], [0.73, 5.98, 9.09], [3.66, 3.81, 10.99], [2.2, 5.49, 12.92], [0.73, 7.28, 14.66], [3.67, 4.65, 16.95], [0.73, 6.77, 18.92], [2.2, 5.08, 20.8], [2.2, 7.24, 22.7], [3.67, 5.55, 24.61], [0.73, 7.7, 26.52], [2.2, 6.01, 28.45], [2.2, 8.64, 3.37], [0.73, 10.32, 5.26], [0.73, 8.15, 7.17], [-0.73, 9.83, 9.08], [2.2, 7.66, 10.99], [0.73, 9.35, 12.91], [-0.72, 11.14, 14.65], [2.21, 8.51, 16.98], [-0.73, 10.62, 18.9], [0.73, 8.92, 20.8], [0.73, 11.08, 22.7], [2.2, 9.39, 24.61], [-0.73, 11.54, 26.52], [0.73, 9.86, 28.45], [0.73, 12.48, 3.37], [-0.73, 14.16, 5.26], [-0.74, 11.99, 7.17], [-2.21, 13.67, 9.08], [0.73, 11.51, 10.99], [-0.73, 13.18, 12.9], [-2.23, 14.93, 14.64], [0.73, 12.35, 16.97], [-2.2, 14.46, 18.9], [-0.73, 12.77, 20.79], [-0.73, 14.93, 22.7], [0.73, 13.24, 24.61], [-2.2, 15.39, 26.52], [-0.73, 13.7, 28.45], [5.14, 8.64, 3.37], [3.67, 10.32, 5.26], [3.67, 8.15, 7.17], [2.2, 9.83, 9.08], [5.14, 7.66, 10.98], [3.68, 9.33, 12.91], [2.19, 11.14, 14.65], [5.13, 8.5, 16.94], [2.2, 10.62, 18.9], [3.67, 8.93, 20.79], [3.67, 11.08, 22.7], [5.14, 9.39, 24.61], [2.2, 11.54, 26.52], [3.67, 9.86, 28.45], [3.67, 12.48, 3.37], [2.2, 14.16, 5.26], [2.2, 11.99, 7.17], [0.73, 13.67, 9.07], [3.68, 11.5, 10.99], [2.2, 13.18, 12.9], [0.73, 14.93, 14.65], [3.67, 12.34, 16.95], [0.73, 14.46, 18.9], [2.2, 12.77, 20.79], [2.2, 14.93, 22.7], [3.67, 13.24, 24.61], [0.73, 15.39, 26.52], [2.2, 13.7, 28.45], [0.73, 2.34, 15.34]], "top_of_the_easiest_route_A": [[2.2, 0.92, 1.12], [-0.73, 2.7, 30.06], [0.73, 4.76, 1.12], [-2.2, 6.55, 30.06], [-0.73, 8.61, 1.12], [-3.67, 10.39, 30.06], [3.67, 4.76, 1.12], [0.73, 6.55, 30.06], [2.2, 8.61, 1.12], [-0.73, 10.39, 30.06], [0.73, 12.45, 1.12], [-2.2, 14.24, 30.06], [5.14, 8.61, 1.12], [2.2, 10.39, 30.06], [3.67, 12.45, 1.12], [0.73, 14.24, 30.06], [-0.73, 3.06, 1.44], [2.2, 0.39, 30.19], [-2.2, 6.9, 1.44], [0.73, 4.24, 30.19], [-3.67, 10.75, 1.44], [-0.73, 8.08, 30.19], [0.73, 6.9, 1.44], [3.67, 4.24, 30.19], [-0.73, 10.75, 1.44], [2.2, 8.08, 30.19], [-2.2, 14.59, 1.44], [0.73, 11.93, 30.19], [2.2, 10.75, 1.44], [5.14, 8.08, 30.19], [0.73, 14.59, 1.44], [3.67, 11.93, 30.19], [0.73, 2.58, 3.02], [0.73, 0.42, 4.94], [-0.74, 2.09, 6.84], [0.73, 3.77, 8.75], [0.73, 1.59, 10.65], [-0.74, 3.28, 12.54], [2.31, 0.99, 14.54], [-0.87, 3.04, 16.74], [0.73, 1.3, 18.54], [0.74, 3.45, 20.48], [2.2, 1.76, 22.39], [0.74, 0.07, 24.3], [0.74, 2.22, 26.2], [2.2, 0.52, 28.12], [-0.74, 6.43, 3.02], [-0.74, 4.26, 4.94], [-2.2, 5.94, 6.84], [-0.73, 7.62, 8.75], [-0.73, 5.44, 10.65], [-2.19, 7.12, 12.53], [0.67, 4.91, 14.55], [-2.17, 6.9, 16.67], [-0.74, 5.16, 18.57], [-0.73, 7.3, 20.48], [0.74, 5.6, 22.38], [-0.73, 3.91, 24.29], [-0.73, 6.07, 26.2], [0.74, 4.37, 28.12], [-2.2, 10.28, 3.02], [-2.2, 8.11, 4.94], [-3.67, 9.78, 6.85], [-2.2, 11.46, 8.76], [-2.2, 9.29, 10.67], [-3.67, 10.95, 12.58], [-0.68, 8.64, 14.62], [-3.61, 10.67, 16.67], [-2.2, 9.0, 18.58], [-2.2, 11.14, 20.48], [-0.73, 9.45, 22.39], [-2.2, 7.76, 24.3], [-2.2, 9.91, 26.2], [-0.73, 8.21, 28.12], [2.2, 6.43, 3.02], [2.2, 4.26, 4.94], [0.73, 5.94, 6.85], [2.2, 7.62, 8.76], [2.19, 5.44, 10.67], [0.72, 7.13, 12.57], [3.66, 4.96, 14.52], [0.76, 6.86, 16.65], [2.2, 5.14, 18.55], [2.21, 7.29, 20.48], [3.67, 5.6, 22.39], [2.2, 3.91, 24.29], [2.2, 6.07, 26.2], [3.67, 4.37, 28.12], [0.73, 10.28, 3.02], [0.73, 8.11, 4.94], [-0.74, 9.79, 6.85], [0.73, 11.46, 8.76], [0.74, 9.3, 10.68], [-0.74, 10.96, 12.59], [2.2, 8.84, 14.57], [-0.71, 10.63, 16.64], [0.75, 8.99, 18.58], [0.74, 11.14, 20.48], [2.21, 9.45, 22.39], [0.74, 7.76, 24.3], [0.74, 9.91, 26.2], [2.2, 8.21, 28.12], [-0.74, 14.12, 3.02], [-0.74, 11.96, 4.94], [-2.2, 13.63, 6.85], [-0.74, 15.3, 8.75], [-0.74, 13.13, 10.67], [-2.23, 14.82, 12.57], [0.72, 12.65, 14.51], [-2.18, 14.5, 16.66], [-0.73, 12.83, 18.55], [-0.73, 14.98, 20.48], [0.74, 13.3, 22.39], [-0.73, 11.6, 24.3], [-0.73, 13.76, 26.2], [0.74, 12.06, 28.12], [3.67, 10.28, 3.02], [3.67, 8.11, 4.94], [2.2, 9.78, 6.85], [3.67, 11.46, 8.75], [3.67, 9.29, 10.66], [2.21, 10.99, 12.59], [5.14, 8.66, 14.47], [2.19, 10.67, 16.66], [3.67, 8.97, 18.56], [3.67, 11.14, 20.48], [5.14, 9.45, 22.38], [3.67, 7.76, 24.3], [3.67, 9.91, 26.2], [5.14, 8.21, 28.12], [2.2, 14.12, 3.02], [2.2, 11.95, 4.94], [0.73, 13.63, 6.85], [2.2, 15.31, 8.75], [2.19, 13.13, 10.65], [0.74, 14.81, 12.54], [3.69, 12.78, 14.51], [0.75, 14.5, 16.64], [2.2, 12.84, 18.56], [2.2, 14.99, 20.48], [3.67, 13.3, 22.38], [2.2, 11.6, 24.3], [2.2, 13.76, 26.2], [3.67, 12.06, 28.12], [2.2, 0.94, 3.37], [0.73, 2.62, 5.26], [0.73, 0.45, 7.16], [-0.74, 2.12, 9.07], [2.2, -0.05, 10.96], [0.72, 1.61, 12.86], [2.21, 0.85, 16.93], [-0.74, 2.94, 18.89], [0.73, 1.25, 20.78], [0.74, 3.4, 22.7], [2.2, 1.71, 24.61], [-0.73, 3.86, 26.52], [0.74, 2.17, 28.45], [0.73, 4.79, 3.37], [-0.74, 6.47, 5.26], [-0.74, 4.29, 7.16], [-2.2, 5.97, 9.07], [0.73, 3.79, 10.98], [-0.74, 5.5, 12.83], [0.72, 4.65, 16.94], [-2.2, 6.8, 18.89], [-0.73, 5.09, 20.8], [-0.73, 7.24, 22.7], [0.74, 5.55, 24.61], [-2.2, 7.7, 26.52], [-0.73, 6.01, 28.45], [-0.74, 8.63, 3.37], [-2.2, 10.31, 5.26], [-2.2, 8.14, 7.16], [-3.67, 9.82, 9.07], [-0.72, 7.65, 10.97], [-2.19, 9.31, 12.91], [-3.6, 11.08, 14.67], [-0.7, 8.53, 17.0], [-3.68, 10.63, 18.9], [-2.2, 8.94, 20.8], [-2.2, 11.09, 22.71], [-0.73, 9.4, 24.61], [-3.67, 11.55, 26.52], [-2.2, 9.86, 28.45], [3.67, 4.79, 3.37], [2.2, 6.47, 5.26], [2.2, 4.3, 7.17], [0.73, 5.97, 9.07], [3.66, 3.8, 11.0], [2.16, 5.48, 12.92], [-0.69, 6.43, 15.28], [3.69, 4.65, 16.98], [0.75, 6.79, 18.88], [2.2, 5.09, 20.79], [2.2, 7.24, 22.7], [3.67, 5.55, 24.61], [0.74, 7.7, 26.52], [2.2, 6.01, 28.45], [2.2, 8.63, 3.37], [0.73, 10.31, 5.26], [0.73, 8.14, 7.17], [-0.73, 9.82, 9.08], [2.19, 7.65, 10.99], [0.74, 9.32, 12.94], [-0.74, 11.13, 14.66], [2.22, 8.52, 16.95], [-0.73, 10.63, 18.92], [0.74, 8.93, 20.8], [0.74, 11.09, 22.71], [2.2, 9.4, 24.61], [-0.73, 11.55, 26.52], [0.74, 9.86, 28.45], [0.73, 12.48, 3.37], [-0.74, 14.16, 5.26], [-0.74, 11.99, 7.17], [-2.21, 13.66, 9.08], [0.73, 11.49, 10.99], [-0.75, 13.16, 12.9], [-2.22, 14.92, 14.64], [0.74, 12.36, 16.98], [-2.19, 14.47, 18.9], [-0.73, 12.78, 20.8], [-0.73, 14.94, 22.7], [0.74, 13.24, 24.61], [-2.2, 15.4, 26.52], [-0.73, 13.7, 28.45], [5.14, 8.63, 3.37], [3.67, 10.31, 5.26], [3.67, 8.14, 7.17], [2.2, 9.82, 9.08], [5.13, 7.64, 10.97], [3.69, 9.34, 12.91], [2.2, 11.16, 14.66], [5.14, 8.52, 16.94], [2.2, 10.63, 18.92], [3.68, 8.93, 20.8], [3.67, 11.09, 22.7], [5.14, 9.4, 24.61], [2.2, 11.55, 26.52], [3.67, 9.86, 28.45], [3.67, 12.48, 3.37], [2.2, 14.16, 5.26], [2.2, 11.98, 7.16], [0.73, 13.66, 9.07], [3.68, 11.49, 10.98], [2.2, 13.17, 12.87], [0.72, 14.9, 14.62], [3.66, 12.38, 17.0], [0.74, 14.48, 18.9], [2.2, 12.79, 20.8], [2.2, 14.94, 22.7], [3.67, 13.24, 24.61], [0.74, 15.4, 26.52], [2.2, 13.7, 28.45], [0.05, 2.79, 14.96]]}, "run_times": ["search for forms and paths on the learned potential PET-MAD (255 atoms): 10,841 s on 16 vCPUs (Intel Xeon).", "r²SCAN relaxations of forms, paths and saddles in the DFT code, 23 runs (255 atoms): 40 to 221 s each on one H100.", "force constants on the learned potential PET-MAD, from which DFT's optimiser starts, 22 runs (255 atoms): 89 to 392 s each on 8 vCPUs (AMD EPYC, Intel Xeon).", "search for forms and paths on the learned potential PET-MAD, 12 runs (127 to 255 atoms): 2 to 2,800 s each on 8 vCPUs (AMD EPYC, Intel Xeon).", "r²SCAN relaxations of forms, paths and saddles in the DFT code, in which at least one calculation stopped for want of memory: 7,192 s on 16 vCPUs (AMD EPYC 9755).", "r²SCAN single point, with a search for lower electronic states, in the DFT code, 24 runs (127 to 432 atoms): 45 to 371 s each on one H100.", "PBEsol stresses of the perfect crystal, for its lattice, in the DFT code (2 atoms): 7 s on 16 vCPUs (AMD EPYC).", "PBEsol single point, with a search for lower electronic states, in the DFT code, 8 runs (127 to 256 atoms): 28 to 65 s each on one H100.", "RPBE stresses of the perfect crystal, for its lattice, in the DFT code (2 atoms): 10 s on 16 vCPUs (AMD EPYC).", "RPBE single point, with a search for lower electronic states, in the DFT code, 8 runs (127 to 256 atoms): 30 to 64 s each on one H100.", "r²SCAN relaxations of forms, paths and saddles in the DFT code, 14 runs (127 atoms): 437 to 3,682 s each on 8 vCPUs (AMD EPYC 9755).", "PBEsol single point, with a search for lower electronic states, in the DFT code (128 atoms): 1,589 s on 16 vCPUs (Intel Xeon).", "RPBE single point, with a search for lower electronic states, in the DFT code (128 atoms): 1,427 s on 16 vCPUs (Intel Xeon).", "r²SCAN relaxation (127 atoms): 514 s on 8 vCPUs (AMD EPYC 9755).", "r²SCAN relaxation (431 atoms): 48 s on one H100."]}